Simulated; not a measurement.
{"material": "Hf0.25Zr0.75O2 with Y on 12.5% of the cation sites and compensating vacancies on 3.12% of the O sites, stress-free", "series": ["Fluorite oxides with 4 Y on cation sites and 2 anion vacancies, in a cell of 32 formula units, stress-free: the host changes", "Hf0.25Zr0.75O2 with 4 X on cation sites and 2 anion vacancies, in a cell of 32 formula units, stress-free: the element X changes", "Hf0.25Zr0.75O2 with 2n Y on cation sites and n anion vacancies, in a cell of 32 formula units, stress-free: the number n changes"], "method": "Plane-wave PAW DFT in our DFT code, with static nuclei, in a neutral periodic cell of 32 formula units, Zr21Hf7Y4O62. Structures were searched with the learned potential PET-MAD, which also proposed the steps, and relaxed on r²SCAN+rVV10's forces at the k-point (¼, ¼, ¼). Values in r²SCAN, PBEsol and LDA are each relaxed again in that functional, on its own lattice, and HSE06's are single points on the r²SCAN+rVV10 structures. Energies, gaps and charges are taken on four k-points that include Γ, after a search for lower electronic states, which also tries spin in the main method, and in the others if the gap is narrow. A gap is between the last filled and the first empty level there, a defect's included. The smooth cutoff is centred at 570 eV, or 510 eV in HSE06. The cell's edges are free and its angles held, but for the monoclinic phase's own. The polar phase's long axis is a, its polar and spacer layers alternate along b, and its polar axis is c. Space groups are those of the pure oxides. Each phase was tested for a plateau by relaxing its atoms further, towards 0.001 eV/Å, and then its cell if they moved, and any fall of over 0.5 meV per formula unit was kept. The cations are in one fixed quasi-random arrangement. Coordinations are Hoppe's effective ones, with their weighted bond lengths. PET-MAD tried each compensating vacancy or guest anion on each site in turn, separately in each stress-free phase. With several such vacancies that reaches only a few of their arrangements, so a phase's lowest one may lie several to tens of meV per formula unit under the one that is given. The search for the tetragonal phase leans against forms in which Hf and Zr lose their eighth bond, and of two searches for a sevenfold phase, one that keeps it whole is preferred to one that half collapses. Two cells' levels are lined up by the mean electrostatic potential at their O atoms. There is no vibrational, surface or interface energy.", "known_errors": ["The checks against measurements give mean differences, for r²SCAN+rVV10 unless another method is named. Our marks were set beforehand. A value's is in brackets, and changes between compositions or stresses have to be within 50% of their size, with 80% going the right way.", "The polar phase's lattice constants, against measured ones of HfO2 with Ce, Y or Zr and of ZrO2: 0.6% off on 16 values (mark 1%). This met our marks.", "The HSE06 gap, against a film of Hf0.5Zr0.5O2: 6% too high on 1 value (mark 10%). This met our marks.", "The tetragonal phase's energy over the monoclinic's at 0 K, against the heats of that change in hot HfO2 and ZrO2: 28% too high on 2 values (mark 30%); the change is 98% off. This missed our marks.", "Whether the dopants with which one lab found a high remanent polarisation (Y, La, Sr, Ba, Nd, Sm and Er) favour polar over monoclinic HfO2, at 6.25%, more than those with a low one (Al, Ga, In, Mg, Co and Ni): 42 of 42 pairs go the right way. This met our marks. The order within either group wasn't tested.", "Which way HfO2's phases move with more Y, Sr, Ba, Mg or Ce, against experiment: 5 of 6 go the right way. This met our marks. The wrong one is Mg's.", "Other dopants weren't checked, nor the effects of vacancies or strain.", "VASP's r²SCAN+rVV10 differs by 6% on 23 energies (of 36 meV per formula unit on average).", "In undoped crystals, on 33 energies (of 47 meV per formula unit on average), the differences from the RPA are 6% for r²SCAN+rVV10, 33% for r²SCAN, 13% for PBEsol, 35% for LDA and 50% for HSE06.", "A doped cell's stress-free phases are searched twice, the second time harder. So a lower form may remain.", "Another quasi-random arrangement of the dopants changed 84 energies between phases by 24% on average, and 28 meV per formula unit at most."], "doubts": ["Some of these results are doubtful; see the notes after them."], "energy_over_the_polar_phase_meV_per_formula_unit": {"monoclinic (P2₁/c)": {"r²SCAN+rVV10": -32.4, "r²SCAN": -47.4, "PBEsol": -46.2, "LDA": -32.6, "HSE06": -59.2, "methods_agree_on_the_sign": "yes"}, "antipolar orthorhombic (Pbca)": {"r²SCAN+rVV10": -20.9, "r²SCAN": -19.3, "PBEsol": -17.7, "LDA": -20.4, "HSE06": -17.9, "methods_agree_on_the_sign": "yes"}, "tetragonal (P4₂/nmc)": {"r²SCAN+rVV10": -46.9, "r²SCAN": -39.5, "PBEsol": -43.1, "LDA": -62.2, "HSE06": -40.5, "methods_agree_on_the_sign": "yes"}}, "lowest_of_these": {"r²SCAN+rVV10": "tetragonal", "r²SCAN": "monoclinic", "PBEsol": "monoclinic", "LDA": "tetragonal", "HSE06": "monoclinic"}, "r²SCAN+rVV10_over_the_polar_phase_in_two_other_quasi_random_arrangements_searched_once_meV_per_formula_unit": [{"monoclinic": -7.2, "antipolar": -11.1, "tetragonal": -38.9}, {"monoclinic": -16.5, "antipolar": -0.3, "tetragonal": -31.8}], "changes": {"from": "Hf0.25Zr0.75O2, stress-free", "the monoclinic (P2₁/c) phase's energy over the polar phase's, in meV per formula unit": {"r²SCAN+rVV10": 4.0, "r²SCAN": 5.5, "PBEsol": 8.3, "LDA": 9.1, "HSE06": 4.7, "methods_agree_on_the_sign": "yes"}, "the antipolar orthorhombic (Pbca) phase's energy over the polar phase's, in meV per formula unit": {"r²SCAN+rVV10": -5.6, "r²SCAN": -7.8, "PBEsol": -5.1, "LDA": -5.9, "HSE06": -8.9, "methods_agree_on_the_sign": "yes"}, "the tetragonal (P4₂/nmc) phase's energy over the polar phase's, in meV per formula unit": {"r²SCAN+rVV10": -87.2, "r²SCAN": -82.8, "PBEsol": -81.3, "LDA": -86.8, "HSE06": -83.3, "methods_agree_on_the_sign": "yes"}, "the polar phase's gap, in eV": {"r²SCAN+rVV10": -0.4, "r²SCAN": -0.36, "PBEsol": -0.35, "LDA": -0.36, "HSE06": -0.44, "methods_agree_on_the_sign": "yes"}, "the polar phase's last filled and first empty levels, in eV": {"HSE06": [0.05, -0.39]}}, "phases": {"polar orthorhombic (Pca2₁)": {"search": "PET-MAD relaxed 219 starts, of which 194 kept this phase, and r²SCAN+rVV10 refined 18.", "r²SCAN+rVV10": {"a_b_c_A": [5.254, 5.106, 5.127], "volume_per_cation_site_A3": 34.39, "by_element": {"Y": {"coordination": 6.5, "bond_A": 2.266, "bader_charge_e": 2.25}, "Zr": {"coordination": 6.5, "bond_A": 2.141, "bader_charge_e": 2.68}, "Hf": {"coordination": 6.6, "bond_A": 2.128, "bader_charge_e": 2.72}, "O": {"coordination": 3.4, "bond_A": 2.148, "bader_charge_e": -1.36}}, "mean_anion_shifts_from_fluorite_A": {"tetragonal_along_a": 0.292, "polar_along_c": 0.233, "antipolar_along_c": 0.226}, "rms_shift_from_the_pure_phase_A": 0.21}, "r²SCAN": {"a_b_c_A": [5.27, 5.116, 5.141]}, "PBEsol": {"a_b_c_A": [5.244, 5.096, 5.117]}, "LDA": {"a_b_c_A": [5.195, 5.061, 5.076]}, "gap_eV": {"r²SCAN+rVV10": 4.09, "r²SCAN": 4.12, "PBEsol": 3.6, "LDA": 3.61, "HSE06": 5.18}, "lowest_sites_found": [{"what": "anion vacancy", "bonded_sites": ["Hf", "Zr", "Zr"], "nearest_dopant_A": 4.5, "nearest_vacancy_A": 3.0}, {"what": "anion vacancy", "bonded_sites": ["Hf", "Y", "Zr"], "nearest_dopant_A": 2.1, "nearest_vacancy_A": 3.0}]}, "monoclinic (P2₁/c)": {"search": "PET-MAD relaxed 171 starts, of which 168 kept this phase, and r²SCAN+rVV10 refined 18.", "r²SCAN+rVV10": {"a_b_c_A": [5.32, 5.169, 5.226], "angles_deg": [90.0, 90.0, 98.9], "volume_per_cation_site_A3": 35.5, "by_element": {"Y": {"coordination": 6.6, "bond_A": 2.276, "bader_charge_e": 2.24}, "Zr": {"coordination": 6.5, "bond_A": 2.135, "bader_charge_e": 2.67}, "Hf": {"coordination": 6.5, "bond_A": 2.121, "bader_charge_e": 2.72}, "O": {"coordination": 3.4, "bond_A": 2.144, "bader_charge_e": -1.36}}}, "r²SCAN": {"a_b_c_A": [5.345, 5.189, 5.23], "angles_deg": [90.0, 90.0, 99.1]}, "PBEsol": {"a_b_c_A": [5.317, 5.167, 5.215], "angles_deg": [90.0, 90.0, 99.3]}, "LDA": {"a_b_c_A": [5.266, 5.124, 5.179], "angles_deg": [90.0, 90.0, 99.2]}, "gap_eV": {"r²SCAN+rVV10": 4.03, "r²SCAN": 4.07, "PBEsol": 3.57, "LDA": 3.54, "HSE06": 5.13}, "last_filled_and_first_empty_levels'_shifts_from_the_polar_phase_eV": {"HSE06": [-0.08, -0.13]}, "lowest_sites_found": [{"what": "anion vacancy", "bonded_sites": ["Y", "Zr", "Zr"], "nearest_dopant_A": 2.1, "nearest_vacancy_A": 5.5}, {"what": "anion vacancy", "bonded_sites": ["Hf", "Zr", "Zr"], "nearest_dopant_A": 3.6, "nearest_vacancy_A": 5.5}]}, "antipolar orthorhombic (Pbca)": {"search": "PET-MAD relaxed 171 starts, of which 171 kept this phase, and r²SCAN+rVV10 refined 18.", "r²SCAN+rVV10": {"a_b_c_A": [5.265, 5.072, 5.135], "volume_per_cation_site_A3": 34.28, "by_element": {"Y": {"coordination": 6.7, "bond_A": 2.285, "bader_charge_e": 2.25}, "Zr": {"coordination": 6.6, "bond_A": 2.144, "bader_charge_e": 2.68}, "Hf": {"coordination": 6.5, "bond_A": 2.119, "bader_charge_e": 2.72}, "O": {"coordination": 3.4, "bond_A": 2.148, "bader_charge_e": -1.36}}}, "r²SCAN": {"a_b_c_A": [5.276, 5.085, 5.149]}, "PBEsol": {"a_b_c_A": [5.253, 5.063, 5.125]}, "LDA": {"a_b_c_A": [5.184, 5.039, 5.086]}, "gap_eV": {"r²SCAN+rVV10": 4.17, "r²SCAN": 4.21, "PBEsol": 3.71, "LDA": 3.76, "HSE06": 5.28}, "last_filled_and_first_empty_levels'_shifts_from_the_polar_phase_eV": {"HSE06": [-0.11, 0.0]}, "lowest_sites_found": [{"what": "anion vacancy", "bonded_sites": ["Hf", "Y", "Zr"], "nearest_dopant_A": 2.0, "nearest_vacancy_A": 5.3}, {"what": "anion vacancy", "bonded_sites": ["Hf", "Zr", "Zr"], "nearest_dopant_A": 3.6, "nearest_vacancy_A": 5.3}]}, "tetragonal (P4₂/nmc)": {"search": "PET-MAD relaxed 171 starts, of which 171 kept this phase, and r²SCAN+rVV10 refined 18.", "r²SCAN+rVV10": {"a_b_c_A": [5.123, 5.122, 5.148], "volume_per_cation_site_A3": 33.77, "by_element": {"Y": {"coordination": 7.8, "bond_A": 2.331, "bader_charge_e": 2.27}, "Zr": {"coordination": 6.7, "bond_A": 2.154, "bader_charge_e": 2.69}, "Hf": {"coordination": 6.7, "bond_A": 2.135, "bader_charge_e": 2.73}, "O": {"coordination": 3.5, "bond_A": 2.167, "bader_charge_e": -1.37}}, "rms_shift_from_the_pure_phase_A": 0.23, "share_of_Hf_and_Zr_with_eight_bonds_of_those_that_vacancies_allow": 0.76}, "r²SCAN": {"a_b_c_A": [5.136, 5.134, 5.167]}, "PBEsol": {"a_b_c_A": [5.112, 5.11, 5.134]}, "LDA": {"a_b_c_A": [5.066, 5.063, 5.083]}, "gap_eV": {"r²SCAN+rVV10": 4.45, "r²SCAN": 4.46, "PBEsol": 3.93, "LDA": 3.94, "HSE06": 5.6}, "last_filled_and_first_empty_levels'_shifts_from_the_polar_phase_eV": {"HSE06": [-0.06, 0.36]}, "lowest_sites_found": [{"what": "anion vacancy", "bonded_sites": ["Zr", "Zr", "Zr", "Zr"], "nearest_dopant_A": 4.2, "nearest_vacancy_A": 6.3}, {"what": "anion vacancy", "bonded_sites": ["Hf", "Zr", "Zr", "Zr"], "nearest_dopant_A": 4.2, "nearest_vacancy_A": 6.3}]}, "non-polar orthorhombic (Pbcn)": {"search": "PET-MAD relaxed 387 starts, of which 0 kept this phase, and r²SCAN+rVV10 refined 2.", "not_found": "In r²SCAN+rVV10 it relaxed to a structure nearer to the tetragonal phase. It ended 0.15 Å rms from the pure tetragonal phase, with 0 atoms over 0.7 Å from its sites, and 10% of the way to the antipolar phase. That end lies at -18.3 meV per formula unit from the polar phase."}}, "r²SCAN+rVV10_structure_of_the_polar_phase": {"cell_A": [[10.509, 0.0, 0.0], [0.0, 10.212, 0.0], [0.0, 0.0, 10.254]], "fractional_positions": {"Y": "0.0105 0.0030 0.0017; 0.2405 0.5059 0.2517; 0.5106 0.5136 0.5057; 0.5049 0.7445 0.7645", "Zr": "0.0040 0.0144 0.5006; 0.9837 0.2406 0.2494; 0.0153 0.5019 0.0050; 0.0136 0.5074 0.5046; 0.9859 0.7405 0.2472; 0.9838 0.7306 0.7627; 0.2447 0.0152 0.2361; 0.2289 0.0275 0.7463; 0.2678 0.2440 0.9966; 0.2676 0.2433 0.4960; 0.2347 0.5083 0.7520; 0.2648 0.7349 0.9959; 0.5164 0.0066 0.9952; 0.5164 0.0120 0.4937; 0.4843 0.7409 0.2498; 0.7337 0.0094 0.2471; 0.7631 0.2463 0.4953; 0.7341 0.5088 0.2522; 0.7357 0.5034 0.7518; 0.7644 0.7359 0.0024; 0.7691 0.7421 0.4994", "Hf": "0.9803 0.2451 0.7518; 0.2573 0.7345 0.5008; 0.4830 0.2428 0.2460; 0.4860 0.2428 0.7492; 0.5175 0.5021 0.0033; 0.7318 0.0123 0.7442; 0.7659 0.2396 0.0021", "O": "0.1388 0.1439 0.1240; 0.1189 0.1227 0.3762; 0.1210 0.1507 0.6264; 0.1199 0.1440 0.8686; 0.0639 0.4024 0.1758; 0.1772 0.4076 0.4418; 0.0650 0.4113 0.6867; 0.1839 0.4063 0.9283; 0.1281 0.6491 0.1230; 0.1158 0.6533 0.3839; 0.1299 0.6441 0.6330; 0.1167 0.6315 0.8797; 0.0790 0.9066 0.1959; 0.1669 0.9044 0.5789; 0.1627 0.8813 0.8642; 0.3869 0.1019 0.1185; 0.3649 0.1088 0.3680; 0.3807 0.1064 0.6213; 0.3651 0.1094 0.8690; 0.3244 0.3323 0.1668; 0.4244 0.3385 0.4157; 0.3228 0.3457 0.6723; 0.4364 0.3387 0.9248; 0.3904 0.6140 0.1201; 0.3688 0.6221 0.3754; 0.3681 0.6395 0.6314; 0.3673 0.6005 0.8807; 0.3179 0.8438 0.1698; 0.4008 0.8609 0.4300; 0.4109 0.8559 0.9233; 0.6325 0.1431 0.1215; 0.6155 0.1453 0.3708; 0.6324 0.1523 0.6230; 0.6149 0.1393 0.8717; 0.5672 0.4093 0.1799; 0.6857 0.4096 0.4258; 0.5685 0.4108 0.6936; 0.6855 0.4031 0.9345; 0.6332 0.6420 0.1309; 0.6223 0.6569 0.3758; 0.6489 0.6456 0.6308; 0.6245 0.6303 0.8879; 0.5702 0.9070 0.1714; 0.6804 0.9097 0.4245; 0.5702 0.9186 0.6646; 0.6720 0.8943 0.9087; 0.8793 0.1107 0.1297; 0.8633 0.1077 0.3759; 0.8818 0.1086 0.6251; 0.8583 0.1085 0.8709; 0.8169 0.3412 0.1793; 0.9356 0.3388 0.4281; 0.8197 0.3419 0.6745; 0.9339 0.3353 0.9300; 0.8809 0.6041 0.1261; 0.8693 0.6076 0.3775; 0.8859 0.6088 0.6287; 0.8705 0.5994 0.8751; 0.8224 0.8455 0.1730; 0.9380 0.8460 0.4244; 0.8462 0.8585 0.6720; 0.9239 0.8270 0.9277"}}, "notes_on_the_results": {"doubts": ["Of two searches for the stress-free polar phase, before any neutral vacancy was added, the less distorted cell was kept, which lay 18% of the way to another phase or variant. The other, at 44%, was 23 meV per formula unit lower in r²SCAN+rVV10."]}, "run_times": ["one phase's search with PET-MAD, and its r²SCAN+rVV10 relaxations in our DFT code, 20 runs (94 atoms): 627 to 7,114 s each on 8 vCPUs (AMD EPYC 9755, Intel Xeon).", "tighter r²SCAN+rVV10 relaxations of the phases in our DFT code, 12 runs (94 atoms): 52 to 92 s each on 8 vCPUs (AMD EPYC 9755).", "r²SCAN+rVV10 single points in our DFT code, with a search for lower electronic states and Bader charges (94 atoms): 1,382 s on 8 vCPUs (AMD EPYC 9755).", "the phases, bands and saddle relaxed again in r²SCAN, in our DFT code, with steps from PET-MAD (94 atoms): 1,574 s on 8 vCPUs (AMD EPYC 9755).", "tighter r²SCAN relaxations of the phases in our DFT code (94 atoms): 286 s on 8 vCPUs (AMD EPYC 9755).", "r²SCAN single points in our DFT code, with a search for lower electronic states (94 atoms): 601 s on 8 vCPUs (AMD EPYC 9755).", "the phases, bands and saddle relaxed again in PBEsol, in our DFT code, with steps from PET-MAD (94 atoms): 853 s on 8 vCPUs (AMD EPYC 9755).", "tighter PBEsol relaxations of the phases in our DFT code (94 atoms): 188 s on 8 vCPUs (AMD EPYC 9755).", "PBEsol single points in our DFT code, with a search for lower electronic states (94 atoms): 177 s on 8 vCPUs (AMD EPYC 9755).", "the phases, bands and saddle relaxed again in LDA, in our DFT code, with steps from PET-MAD (94 atoms): 804 s on 8 vCPUs (AMD EPYC 9755).", "tighter LDA relaxations of the phases in our DFT code (94 atoms): 158 s on 8 vCPUs (Intel Xeon 6975P-C).", "LDA single points in our DFT code, with a search for lower electronic states (94 atoms): 127 s on 8 vCPUs (AMD EPYC 9755).", "HSE06 single points in our DFT code, with a search for lower electronic states (94 atoms): 57 s on one H100.", "r²SCAN+rVV10 single points in our DFT code, with a search for lower electronic states, 2 runs (94 atoms): 203 to 204 s each on 8 vCPUs (AMD EPYC 9755)."]}